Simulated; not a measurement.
{"formula": "Mg2Ni4Ga3", "space_group": "Cmce", "property": "Bader charges", "method": {"name": "r²SCAN, with Bader's analysis of the density", "program": "our DFT code", "known_error": "In our tests on over 100 crystals, our DFT code's and VASP's mean charges of an element differed by 0.01 e in the median, and by about 0.3 e at most, in perchlorates, where our DFT code's match a calculation with all the electrons."}, "notes": ["Sites are numbered by element in the order of the structure's list, and are given only where an element's atoms differ by 0.05 e or more.", "A Bader charge is not an oxidation state: in a salt it's usually smaller, and in an alloy it also counts how the atoms share the space.", "Our own script averages the atoms' charges, and gives any maximum of the density on a bond between two like atoms of a non-metal or metalloid to those atoms.", "Electrons between the atoms, as in an electride, count as an atom's unless the density has a maximum there."], "values": {"mean_charges_e": {"Mg": 1.6, "Ni": -0.74, "Ga": -0.09}, "charges_of_unlike_sites_e": {"Ni1": -0.77, "Ni2": -0.7, "Ga1": -0.26, "Ga2": 0.0}, "mean_basin_volumes_Å3": {"Mg": 6.0, "Ni": 16.4, "Ga": 15.7}}, "structure": {"cell": {"a": 5.181, "b": 14.185, "c": 6.789}, "sites": [["Mg", "8f", 0, 0.0959, 0.4036], ["Ni", "8e", 0.25, 0.4296, 0.25], ["Ni", "8f", 0, 0.1697, 0.0158], ["Ga", "4a", 0, 0, 0], ["Ga", "8e", 0.25, 0.2616, 0.25]], "relaxed_in": "r²SCAN", "starting_structure": "a calculated one from the Alexandria database"}, "ground_state": {"method": "r²SCAN", "program": "our DFT code", "energy_above_hull_meV_per_atom": 63, "magnetic_order": "none"}, "run_times": {"this_property": ["Our DFT code, r²SCAN single point with Bader charges (18 atoms, 360 k-points): 42 s on 16 vCPUs (Intel Xeon)."]}}